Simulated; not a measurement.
{"formula": "RbH3", "space_group": "R3m", "property": "Bader charges", "method": {"name": "r²SCAN, with Bader's analysis of the density", "program": "our DFT code", "known_error": "In our tests on over 100 crystals, our DFT code's and VASP's mean charges of an element differed by 0.01 e in the median, and by about 0.3 e at most, in perchlorates, where our DFT code's match a calculation with all the electrons."}, "notes": ["Sites are numbered by element in the order of the structure's list, and are given only where an element's atoms differ by 0.05 e or more.", "A Bader charge is not an oxidation state: in a salt it's usually smaller, and in an alloy it also counts how the atoms share the space.", "Our own script averages the atoms' charges, and gives any maximum of the density on a bond between two like atoms of a non-metal or metalloid to those atoms.", "The remaining notes are on the crystal's structure and ground state.", "The gap in r²SCAN is typically 20 to 30% too narrow, by our tests."], "structure": {"cell": {"a": 4.733, "c": 11.521}, "sites": [["Rb", "3a", 0, 0, 0], ["H", "3a", 0, 0, 0.2501], ["H", "3a", 0, 0, 0.4266], ["H", "3a", 0, 0, 0.4925]], "relaxed_in": "r²SCAN", "starting_structure": "a calculated one from the Alexandria database"}, "values": {"mean_charges_e": {"Rb": 0.81, "H": -0.27}, "charges_of_unlike_sites_e": {"H1": -0.73, "H2": 0.0, "H3": -0.08}, "mean_basin_volumes_Å3": {"Rb": 30.8, "H": 12.5}}, "ground_state": {"method": "r²SCAN", "program": "our DFT code", "energy_above_hull_meV_per_atom": 53, "magnetic_order": "none"}, "notes_on_the_results": {"notes": ["The basins leave out 8% of the cell, where the density is under 0.001 electrons per bohr³.", "The remaining notes are on the crystal's structure and ground state.", "The crystal's relaxation began in space group Cm with 4 atoms in the primitive cell, and ended within 0.03 Å of the higher symmetry of space group R3m."]}, "run_times": {"this_property": ["Our DFT code, r²SCAN single point with Bader charges (4 atoms, 8×8×8 k-mesh): 10 s on 4 vCPUs (Intel Xeon)."]}}